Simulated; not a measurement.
{"formula": "CdZnF4", "space_group": "I4_1/a", "property": "refractive index and optical absorption", "method": {"name": "r²SCAN by independent particles, moved to HSE06's gap, without excitons, local fields, phonons or spin–orbit coupling", "program": "dft", "known_error": "In our tests on 54 crystals with direct gaps over 1.2 eV, it missed the refractive index measured below the gap by 3% on average, while Abbe numbers were about a quarter too high, and absorption near the edge was often only half the measured."}, "notes": ["The onsets rest on HSE06's gap, which is too narrow in such halides, and leave out excitons, which lower a real edge and so take back part of that error. In our tests on five, that gap lay from 1.5 eV under the measured edge of absorption to 0.3 above it.", "The remaining notes are on the crystal's structure and ground state.", "The gap of a halide in r²SCAN is typically 25 to 35% too narrow, by our tests."], "values": {"refractive_index_at_long_wavelengths": 1.55, "electronic_permittivity": 2.39, "refractive_index_at_589_nm": 1.56, "refractive_index_at_589_nm_by_polarisation": {"across c": 1.56, "along c": 1.55}, "birefringence_at_long_wavelengths": 0.005, "birefringence_at_589_nm": 0.005, "abbe_number": 73, "onset_of_direct_absorption_at_1_per_μm_eV": 6.06, "onset_above_band_gap_eV": 0.18, "onset_of_direct_absorption_at_10_per_μm_eV": 6.77, "direct_absorption_at_589_nm_per_μm": 0, "efficiency_of_an_ideal_solar_cell_0.5_μm_thick_by_direct_absorption_percent": 0.0}, "structure": {"origin_choice": 2, "cell": {"a": 5.221, "c": 10.872}, "sites": [["Cd", "4a", 0, 0.25, 0.125], ["Zn", "4b", 0, 0.25, 0.625], ["F", "16f", 0.1871, 0.0066, 0.2838]], "relaxed_in": "r²SCAN", "starting_structure": "a calculated one, made by putting other elements into a structure from the Materials Project or the Crystallography Open Database and relaxing it with the learned potential PET-OMat"}, "ground_state": {"method": "r²SCAN", "program": "dft", "energy_above_hull_meV_per_atom": 22, "magnetic_order": "none"}, "notes_on_the_results": {"notes": ["Every transition is moved up by 1.63 eV, which makes the least direct gap 5.98 eV, as in HSE06. The band gap in HSE06 is 5.89 eV, and without phonons nothing is absorbed between the two.", "The transition across r²SCAN's least direct gap, at Γ, is forbidden or nearly so: its Kane energy 2|p|²/m is under 0.01 eV. The first transition at that point whose mean Kane energy is 1 eV or more lies 0.31 eV higher.", "Some polarisation reaches 1 per μm at 6.01 eV, and at 6.21 eV all of them do, a spread of 0.20 eV. By axis, it is first reached at 6.21 eV across c and 6.01 eV along c.", "Up to 13 eV, the mean ε₂, smoothed by 0.1 eV, has a peak of 1.2 at 11.2 eV."]}, "run_times": {"this_property": ["HSE06 single point with band energies (12 atoms, 32 k-points, bands at 3 k-points): 14 s on 16 vCPUs (Intel Xeon).", "r²SCAN single point with independent-particle optics (12 atoms, 128 k-points, 94 bands, k·p interpolation between the k-points): 39 s on 4 vCPUs (Intel Xeon).", "r²SCAN single point with independent-particle optics (12 atoms, 128 k-points, 1 k-point for the optics, 21 empty bands): 11 s on 4 vCPUs (Intel Xeon).", "Together these used 7.1 vCPU-minutes."]}}